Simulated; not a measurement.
{"step": "CH3I* → CH3* + I*", "face": "δ-Ni₂Si(100)", "about": "Part of a network of reactions for the thermal atomic layer deposition of Ni2Si on itself. The slab was cut from the crystal at rev-vdW-DF2's lattice (a = 5.016, b = 3.715, c = 7.040 Å), and is 6.9 Å thick, with its lowest 44% of atoms held and Ni outermost. In rev-vdW-DF2 it had the lowest surface energy, by only 1 to 3%, of 57 endings of 9 low-index faces that aren't polar, each in its smallest cell, at chemical potentials midway between those of the film's equilibria with its two neighbouring solids. In rev-vdW-DF2's tests of this slab with Cl, CO and an adatom, a finer k-mesh than the energies' moved an energy of adsorption by up to 0.007 eV (0.5%), a wider cell (where the site was the same) by 0.009 eV (0.7%), and more held layers by 0.07 eV (5.0%), where the percentages are of those energies' mean size. The film is taken to be this form of the crystal, though it may grow in another, or be amorphous.", "method": "Plane-wave PAW DFT in our DFT code. rev-vdW-DF2 made the structures and vibrations, from starts that learned potentials proposed, and r²SCAN+rVV10, optB88-vdW and RPBE are single points on those structures. optB88-vdW is close kin to rev-vdW-DF2, so their agreement shows little, and RPBE has no dispersion, so it binds large fragments too weakly. A star marks what is adsorbed. Each fragment is alone in its cell on a clean face, where a film that grows is crowded and rough. Energies are electronic, with no zero-point energy unless they say so. The slab is Ni48Si24, with its lowest 32 atoms held, in a cell of 1.05 nm² by 25 Å, with a dipole correction. Its k-mesh is 2×2 shifted for structures and 3×3 for energies, which are extrapolated from a Gaussian smearing of 0.2 eV. Each energy had a search for lower electronic states. rev-vdW-DF2's also tested for a magnet, and the other methods have spin only where it found one. Wavenumbers are with the slab held still, so by the reduced mass the stretch of a bond to one of its atoms is too low, by up to about half where that atom is much the lighter. Reactants and products are each at their lowest found, and apart, from runs that aren't among those timed here. Free molecules and solids were relaxed in rev-vdW-DF2 too, in cells and meshes of their own, and each method has one cutoff for them and the slab. Atoms count as bonded within 1.22 times the sum of their covalent radii plus 0.1 Å, and hollows of different stacking aren't told apart.", "search": "The learned potential PET-MAD began 18 scans and 40 guesses with the bonds half made, and refined the lowest, which it also tried at 24 other places. Another learned potential climbed from 32 copies of the lowest tops. DFT tried 2 of the lowest paths, and a lower one may exist. Moves between sites and conformers are taken to be faster than the step. One calculator jumped between all these structures, which is the likely cause of any warning on its trajectory's energy.", "known_errors": ["Against 15 barriers of small molecules on Ru, Rh, Ir and NiAl, derived from measurements (three are those of functionals that match molecular beams, one of them RPBE), the mean absolute error was 0.41 eV (46% of the mean size) in rev-vdW-DF2, 0.50 (55%) in r²SCAN+rVV10, 0.35 (39%) in optB88-vdW and 0.16 (18%) in RPBE. On average rev-vdW-DF2 put the 7 from the gas 0.56 eV (77%) too low, the 5 splittings on the surface 0.29 eV (31%) too low and the 3 recombinations 0.28 eV (22%) too high. In rev-vdW-DF2, 29 differences between them of over 0.2 eV (0.87 on average) were 58% off, and 86% had the right sign. So rev-vdW-DF2 missed our pass mark (0.2 eV and 25%, with differences under 50% off and 85% right in sign). RPBE met it. Trends between faces are barely tested. No measured case had a halogen, a precursor or a large ligand, or was on Mo or a silicide.", "A random 162 steps were searched again on PET-MAD alone, about three times as hard and from another seed. In rev-vdW-DF2 its top was over 0.1 eV lower (about 14% of a typical barrier) in 24, and that much higher in 11. Only 10 of the lower ones were converged saddles that lead to the products, and those were at most 0.5 eV lower.", "As a test of the program alone, VASP made r²SCAN+rVV10 single points on the same structures for 1099 steps of smaller fragments without spin. Its barriers differed from our DFT code's by a mean 0.004 eV (0.6% of their mean size), and by at most 0.03."], "outcome": "The top is a saddle that was converged on DFT's forces, with a negative curvature along its mode. DFT relaxations from its two sides gave the structures before and after it. Those could stop at 0.05 eV/Å, so either may be a shelf and no true minimum.", "top_above_the_reactants_eV": {"rev-vdW-DF2": 0.51, "r²SCAN+rVV10": 0.53, "optB88-vdW": 0.48, "RPBE": 0.55, "range": "0.07 eV, 14% of their mean size (0.05 eV without RPBE)"}, "top_above_the_free_molecule_eV": {"rev-vdW-DF2": -0.64, "r²SCAN+rVV10": -0.78, "optB88-vdW": -0.63, "RPBE": 0.12, "range": "0.90 eV, 166% of their mean size (0.15 eV without RPBE)", "signs": "differ, but only by RPBE's"}, "reaction_energy_eV": {"rev-vdW-DF2": -1.22, "r²SCAN+rVV10": -1.38, "optB88-vdW": -1.2, "RPBE": -1.08, "range": "0.30 eV, 25% of their mean size (0.18 eV without RPBE)", "signs": "agree"}, "rates": {"about": "By transition-state theory, at kT/h over the highest in free energy of the top and the two sides, with no tunnelling, diffusion or count of equivalent paths. Where two fragments meet, a constant is per site, and is to be multiplied by both coverages. The adsorbate's atoms vibrate harmonically on a rigid slab, with imaginary modes and those under 50 cm⁻¹ raised to that, which understates the entropy of what is loosely bound.", "°C": [200, 300, 400], "forward": {"rev-vdW-DF2_zero_point_change_to_the_top_eV": -0.06, "rev-vdW-DF2_prefactor_over_the_top_at_300_°C_per_s": "2.7e+12", "log10_rate_constant_per_s": {"rev-vdW-DF2": [7.7, 8.6, 9.2], "r²SCAN+rVV10": [7.4, 8.3, 9.0], "optB88-vdW": [8.0, 8.8, 9.4], "RPBE": [7.2, 8.1, 8.8], "range": [0.8, 0.7, 0.6], "range_without_RPBE": [0.6, 0.5, 0.4]}}, "backward": {"rev-vdW-DF2_zero_point_change_to_the_top_eV": -0.03, "rev-vdW-DF2_prefactor_over_the_top_at_300_°C_per_s": "1.9e+13", "log10_rate_constant_per_s": {"rev-vdW-DF2": [-4.8, -1.6, 0.7], "r²SCAN+rVV10": [-6.7, -3.2, -0.7], "optB88-vdW": [-4.3, -1.2, 1.0], "RPBE": [-3.8, -0.7, 1.4], "range": [2.9, 2.5, 2.1], "range_without_RPBE": [2.4, 2.0, 1.7]}}, "from_the_gas": {"about": "Of an ideal gas that is trapped at every collision, and then either leaves or takes this step, on 15 sites a nm².", "collisions_per_site_and_s_at_10_Pa": [6800.0, 6200.0, 5700.0], "log10_chance_per_collision": {"rev-vdW-DF2": [0.0, 0.0, 0.0], "r²SCAN+rVV10": [0.0, 0.0, 0.0], "optB88-vdW": [0.0, 0.0, 0.0], "RPBE": [-4.5, -4.1, -3.8], "range": [4.5, 4.1, 3.8], "range_without_RPBE": [0.0, 0.0, 0.0]}}}, "in_rev-vdW-DF2": {"apart": {"CH3I*": "I to 2 Ni", "CH3*": "C to 1 Ni and 1 Si; H to 1 Ni", "I*": "I to 2 Ni"}, "along_the_path": {"before": {"eV_against_the_top_on_the_structures_mesh": -0.39, "parting_C1–I5_Å": 2.17, "bonded": "I to 1 Ni"}, "top": {"eV_against_the_top_on_the_structures_mesh": 0.0, "parting_C1–I5_Å": 2.62, "bonded": "C to 1 Ni; I to 1 Ni"}, "after": {"eV_against_the_top_on_the_structures_mesh": -1.47, "parting_C1–I5_Å": 5.44, "bonded": "C to 1 Ni; I to 2 Ni"}}, "at_the_top": {"bonds_to_the_slab_Å": {"C1–Ni(s)": [2.17], "I5–Ni(s)": [2.49]}, "own_bonds_Å": {"C1–H2": 1.1, "C1–H3": 1.09, "C1–H4": 1.09, "C1–I5": 2.62}, "bader_charge_e": -0.11, "bader_charges_e": {"C1": -0.23, "H2": 0.07, "H3": 0.09, "H4": 0.07, "I5": -0.11}, "work_function_eV": {"clean": 4.95, "with_it": 4.76}, "d_band_centre_of_the_bonded_atoms_when_clean_eV": -1.34, "largest_move_of_a_slab_atom_Å": 0.21, "wavenumbers_cm-1": "364i 28 55 111 111 217 255 630 751 828 1274 1353 2854 3090 3180", "structure_Å": "C1 0.00 0.00 2.11; H2 -0.26 -0.80 1.40; H3 0.80 0.73 1.98; H4 -0.66 0.10 2.97; I5 1.84 -1.82 2.54; Ni(s) -0.58 0.44 0.06; Ni(s) 2.12 -2.10 0.08"}}, "notes": ["No barrier was sought between the gas and its adsorbed state."], "run_times": ["a search for a fragment's poses with the learned potential PET-MAD (77 atoms): 181 s on 16 vCPUs (AMD EPYC).", "a search for a step's saddles with the learned potential PET-MAD (77 atoms): 1,842 s on 16 vCPUs (AMD EPYC).", "rev-vdW-DF2 search for a saddle and its ends in our DFT code, with the learned potential PET-MAD choosing the steps (77 atoms): 545 s on 16 vCPUs (AMD EPYC).", "rev-vdW-DF2 relaxation of a slab in our DFT code (72 atoms): 23 s on 16 vCPUs (AMD EPYC).", "rev-vdW-DF2 single point on a slab in our DFT code, with a search for lower electronic states, 3 runs (72 to 77 atoms): 17 to 605 s each on 16 vCPUs (AMD EPYC, Intel Xeon).", "r²SCAN+rVV10 single point on a slab in our DFT code, with a search for lower electronic states, 2 runs (72 to 77 atoms): 100 to 154 s each on 16 vCPUs (AMD EPYC).", "optB88-vdW single point on a slab in our DFT code, with a search for lower electronic states, 2 runs (72 to 77 atoms): 37 to 45 s each on 16 vCPUs (AMD EPYC).", "RPBE single point on a slab in our DFT code, with a search for lower electronic states, 2 runs (72 to 77 atoms): 30 to 56 s each on 16 vCPUs (AMD EPYC, Intel Xeon).", "searches for saddles and their ends with a learned potential, and not DFT (77 atoms): 21 s on one shared H100.", "rev-vdW-DF2 force constants of an adsorbate by finite differences in our DFT code (77 atoms): 1,101 s on 16 vCPUs (AMD EPYC)."]}